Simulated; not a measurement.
{"formula": "MgGeO3", "space_group": "R-3", "property": "point defect", "of": {"defect": "Ge vacancy"}, "method": {"name": "r²SCAN supercell at one k-point, searched from several starting structures in PBEsol, corrected for its size, and set against HSE06's band edges", "program": "VASP 6.6.1, with our DFT code for the band edges and the permittivity, our DFT code for the search for higher spins, and pydefect 0.10.1 for the correction", "known_error": "This sort of defect wasn't checked systematically, but donors' levels deeper than 0.1 eV were 0.4 eV from measured ones on average, and anion vacancies' 0.6 eV, and localised holes were up to 0.8 eV too deep; formation energies were 0.5 eV off for Schottky and Frenkel pairs, nearly all in halides, and a like calculation of neutral oxygen vacancies was 0.8 eV off."}, "notes": ["At a charge of −2 or above, the vacancy's holes can bond the anions around it in many ways. So further starting structures brought those anions together, or moved one towards the empty site. The most promising new structures, if any, were also relaxed in r²SCAN, and count where it finds them clearly lower. A still lower one isn't ruled out.", "The remaining notes are on the crystal's structure and ground state.", "The measured crystal that matches it was made under high pressure, and may be only metastable at normal pressure.", "A real form can lie above another if it is made at high pressure or temperature. DFT can also misrank two forms, as r²SCAN puts rutile above anatase, and hcp Co above bcc.", "The gap in r²SCAN is typically 20 to 30% too narrow, by our tests."], "caution": "Some of these results are doubtful; see the notes after them.", "structure": {"cell": {"a": 4.943, "c": 13.749}, "sites": [["Mg", "6c", 0, 0, 0.1415], ["Ge", "6c", 0, 0, 0.3463], ["O", "18f", 0.0175, 0.3759, 0.9227]], "relaxed_in": "r²SCAN", "starting_structure": "a measured one from the Crystallography Open Database"}, "values": {"host_band_gap_eV": 5.94, "stable_charges": null, "transition_levels": [{"charges": "-2/-3", "above_valence_band_eV": null, "below_conduction_band_eV": null}, {"charges": "-3/-4", "above_valence_band_eV": null, "below_conduction_band_eV": null}], "formation_energy_with_fermi_level_at_valence_band_top_eV": {"+1": 5.59, "0": 7.54, "-2": null, "-3": null, "-4": null}, "formation_energy_with_fermi_level_in_mid_gap_eV": null, "growth_for_these_energies": {"favours_the_defect": "most", "chemical_potentials_from_elements_at_0_K_eV": {"Ge": -3.25}, "in_equilibrium_with": ["O₂ gas at 1000 K and 1 bar", "solid GeO₂ from the Materials Project"]}, "opposite_growth": {"chemical_potentials_from_elements_at_0_K_eV": {"Ge": 0.0}, "in_equilibrium_with": ["elemental Ge"], "adds_to_formation_energy_eV": 3.25}, "unpaired_electrons": {"-3": null, "-4": null}}, "ground_state": {"method": "r²SCAN", "program": "our DFT code", "energy_above_hull_meV_per_atom": 9, "magnetic_order": "none"}, "notes_on_the_results": {"notes": ["Charges from +4 to −4 were calculated, in a supercell of 80 atoms whose images lie 9.9 Å apart. There, at one mean-value k-point, away from Γ, VASP relaxed 76 defect structures with PBEsol, and then, with r²SCAN, the best at each charge that the defect held. A relaxation stops, often at its first step in the second functional, once it is predicted to gain under 4 meV more in the first or 8 meV in the second, and that gain is counted. One that runs out of steps may have up to 50 meV left. The size correction (after Kumagai and Oba) uses a static permittivity of 10.2.", "Aligned by the mean electrostatic potential, HSE06's valence-band top lies 0.83 eV below r²SCAN's, and its conduction-band bottom 0.27 eV above r²SCAN's, whose gap is 4.84 eV with the supercell's settings. Unless it is said below, a deep level stays put while those edges move, so its depth changes by that edge's shift.", "At the level (−3/−4) the hole is localised on a single O (one with 1 Ge and 2 Mg neighbours). Its energy is taken from the orbital that it empties, in the distorted cell with that orbital filled, since r²SCAN would spread it out, and moves with the valence-band top from r²SCAN to HSE06.", "At a charge of −4, its 6 nearest O (at first 1.86 to 1.95 Å away) move about 0.2 Å outwards. At a charge of 0, one O atom nearby moves 1.7 Å, into the empty site, and then has 2 O at 1.48 Å. At a charge of +1, with one unpaired electron and 67% of the atoms' spin on two O, one O atom nearby moves 1.8 Å, into the empty site, and then has 2 O at 1.34 to 1.39 Å. At a charge of −3 the defect has the localised hole. 76% of its orbital is on one O, with 16% on another O nearby. The first O's bond to Ge, of 1.79 Å, lengthens by 0.10 Å, and its 2 bonds to Mg, of 1.89 to 1.98 Å, lengthen by 0.07 Å.", "Where a closed shell's last filled and first empty orbitals lay close in energy and were at least partly localised, our DFT code relaxed it in r²SCAN both without spin and as a triplet. For the charge of +4, where they lay 0.12 eV apart, the triplet was then relaxed in VASP too, and there it lies 0.97 eV lower than the closed shell, and so takes its place. For the charge of +2, where they lay 0.26 eV apart, the triplet was then relaxed in VASP too, and there it lies 0.23 eV lower than the closed shell, and so takes its place. No state with opposed spins and no net moment was sought.", "The following capture's numbers are only for information, and aren't settled, since it isn't known whether both of its states are stable. At a charge of +1 the defect can capture an electron from the conduction-band bottom, which frees 3.99 eV. The atoms then move, by 2.5 amu^½ Å in mass-weighted distance, and give 1.40 eV to phonons, so the emission peaks at 2.59 eV. Of that relaxation, 0.43 eV is the correction for the cell's size, mostly for the ions' polarisation beyond it. The motion and its forces are only those within the cell. By the forces that set off that motion, the phonons' mean energy is 84 meV, and so the Huang–Rhys factor is 17. That makes the band 0.81 eV wide at half its height in the cold, and 0.84 eV at 300 K. The two states' parabolas cross 1.2 eV up, which is the classical barrier to capture without light. Any error in HSE06's gap passes into these energies.", "States at a charge of +3, +2, −1 and −2 aren't counted, since this method can't put a further, loosely held hole on the same footing as the trapped first one.", "With the Fermi level at the conduction-band bottom, Mg on Ge's site and a distant vacancy of Mg together cost 4.0 eV less, so there this vacancy may turn into such a pair. By this method a hole also traps itself in the perfect crystal, by 0.81 eV, so no more than the rest of its depth binds it to the defect. Whether a charge more positive than −2 is stable isn't known, since that turns on an energy that this method can't give.", "These numbers aren't settled, and are only for information. The charges that came out stable are +1, 0, −3 and −4. Counted from the valence-band top, the runs put the level (+1/0) at 1.95 eV and the level (0/−3) at 2.71 eV.", "O₂ is taken as no richer than at 1000 K and 1 bar, and all else is at 0 K. With the Fermi level near enough to the conduction-band bottom its energy is below zero, so it would form until it had pushed the Fermi level back.", "The size correction reaches 4.8 eV, so the energy at a charge of −4 is less sure. Only the nearest neighbours are listed, so longer bonds may be left out. HSE06 often makes so wide a gap too narrow, by a few tenths of an eV or, in the widest, by over 2 eV, so levels may lie further from one edge or both than is given, and one just inside the true gap may be missed. The edges' error also passes into the formation energies of charged states, and of those with a shallow or localised carrier.", "Separate calculations, on this crystal or similar ones, suggest that, at a charge of −2, −3 or −4, the vacancy may have a lower structure than this search found, in which an atom of another element has left its own site for the empty one. So the values that this is estimated to change most aren't given, and others may be off by some tenths of an eV. The other values and notes are for the structures that were found, which may persist behind a barrier that wasn't calculated.", "The remaining notes are on the crystal's structure and ground state.", "The crystal lies 9 meV per atom above another structure of this formula, a measured one (COD 9000963) in space group C2/c."]}, "run_times": {"this_property": ["Our DFT code, r²SCAN single point (10 atoms, 100 k-points): 6 s on 4 vCPUs (AMD EPYC).", "Our DFT code, HSE06 single point with band energies (10 atoms, 4×4×4 k-mesh, bands at 2 k-points): 13 s on 16 vCPUs (AMD EPYC).", "Our DFT code, r²SCAN single point with band energies (10 atoms, 6×6×6 k-mesh, bands at 4 k-points): 7 s on 4 vCPUs (AMD EPYC).", "Our DFT code, r²SCAN DFPT Γ-point phonons, permittivity and Born charges with their ground state (10 atoms, 100 k-points, further k-points of its own for the field's response): 8 s on 16 vCPUs (AMD EPYC).", "pydefect, finite-size charge corrections, 86 runs: 2 to 4 s each on 4 vCPUs, summing to 3.2 min.", "Our DFT code, r²SCAN relaxation of a supercell's atoms, to compare its spins, 4 runs (79 atoms, 1 k-point): from 88 s (4 steps) to 5.4 min (spin-polarised, 7 steps) on 4 vCPUs (Intel Xeon), summing to 12 min.", "Its runs, timed or not, include those on the perfect crystal, and any on an element, but not those behind its hull of competing phases."]}}